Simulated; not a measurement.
{"formula": "LaSeF", "space_group": "Pnma", "property": "electric field gradients and quadrupole couplings", "method": {"name": "r²SCAN+rVV10", "program": "dft", "known_error": "In our tests on 74 crystals, 83 quadrupole couplings of various elements lay typically 10% from the measured ones, and within 25% four times in five, though small ones can be far off."}, "notes": ["The gradients are for atoms at rest. Vzz is the tensor's principal value of largest size. A coupling is the size of eQVzz/h, for the isotope's tabulated quadrupole moment Q (Stone, IAEA, INDC(NDS)-0833, 2021).", "The remaining notes are on the crystal's structure and ground state.", "The gap in r²SCAN+rVV10 is typically 20 to 30% too narrow, by our tests."], "caution": "Some of these results are doubtful; see the notes after them.", "values": {"sites": {"La": {"Vzz_1e21_V_per_m2": -5.16, "asymmetry": 0.83, "Vzz_axis": "along b", "isotope": "139La", "quadrupole_coupling_size_MHz": 25.7, "highest_NQR_line_MHz": 5.1}, "Se": {"Vzz_1e21_V_per_m2": -0.97, "asymmetry": 0.78}, "F": {"Vzz_1e21_V_per_m2": -1.21, "asymmetry": 0.37}}}, "structure": {"cell": {"a": 10.549, "b": 4.332, "c": 6.597}, "sites": [["La", "4c", 0.087, 0.25, 0.2321], ["Se", "4c", 0.3419, 0.25, 0.0385], ["F", "4c", 0.4538, 0.25, 0.5762]], "relaxed_in": "r²SCAN+rVV10", "starting_structure": "a guess, made by putting other elements into another crystal's structure, and relaxing or resizing it with learned potentials"}, "ground_state": {"method": "r²SCAN+rVV10", "program": "dft", "energy_above_hull_meV_per_atom": 104, "magnetic_order": "none"}, "notes_on_the_results": {"notes": ["Where the asymmetry is near 1, Vzz's sign and axis say little.", "The remaining notes are on the crystal's structure and ground state.", "The crystal lies 104 meV per atom above another structure of this formula, one from the Materials Project in space group P6_3/mmc."]}, "run_times": {"this_property": ["r²SCAN+rVV10 single point with electric field gradients (12 atoms, 126 k-points): 36 s on 4 vCPUs (Intel Xeon)."]}}